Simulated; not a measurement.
{"formula": "Sc4Mg3Hf", "space_group": "P4/mmm", "property": "surface energy and work function", "of": {"face": "(1 0 0)", "terminations": ["4 Sc, with Mg3Hf at 1.62 Å beneath it as cut", "Mg3Hf, with 4 Sc at 1.62 Å beneath it as cut"]}, "method": {"name": "r²SCAN on a slab", "program": "dft", "known_error": "In our r²SCAN tests, work functions were 0.2 eV too low on average and up to 0.7 (37 faces of 16 crystals), and five elements' mean surface energies within 21% of measurement; compounds' are untested."}, "notes": ["The surface stress is rough: in our test on one face of a metal, it went from 0.8 to 1.9 N/m with the mesh and the thickness.", "The slab's two sides differ, so its energy and stress are their means, and any pair of numbers is in the order of the terminations.", "The slab is bare and stoichiometric. A learned potential (PET-OMat) chose its cut and starting positions, from which r²SCAN relaxed it, with its middle held. A reconstruction may have been missed, and no other thickness was tried.", "The values leave out spin–orbit coupling."], "values": {"mean_surface_energy_J_per_m2": 1.38, "work_function_eV": [3.03, 3.5], "mean_tensile_surface_stress_averaged_over_directions_N_per_m": 1.1, "outer_atoms_move_out_from_slab_middle_A": [{"Sc": -0.05}, {"Mg": 0.04, "Hf": -0.23}]}, "structure": {"cell": {"a": 3.251, "c": 17.72}, "sites": [["Sc", "2g", 0, 0, 0.1251], ["Sc", "2g", 0, 0, 0.3784], ["Mg", "1c", 0.5, 0.5, 0], ["Mg", "2h", 0.5, 0.5, 0.2493], ["Hf", "1d", 0.5, 0.5, 0.5]], "relaxed_in": "r²SCAN", "starting_structure": "a calculated one from the Alexandria database", "slab": {"atoms": 32, "thickness_A": 13.0, "surface_cell": {"a": 3.25, "b": 17.72, "gamma": 90.0}}}, "ground_state": {"method": "r²SCAN", "program": "dft", "energy_above_hull_meV_per_atom": 17, "magnetic_order": "none"}, "notes_on_the_results": {"notes": ["The cut breaks 20.8 Sc–Mg (3.18 to 3.24 Å), 6.9 Sc–Hf (3.15 Å), 6.9 Sc–Sc (3.25 Å), 5.2 Mg–Mg (3.25 Å) and 1.7 Hf–Hf (3.25 Å) bonds per nm², for the two new faces together.", "Another cut of this face gives 1.38 J/m², as the mean of its two sides.", "Another cut of this face gives 1.42 J/m²."]}, "run_times": {"this_property": ["The learned potential PET-OMat, first guess at the structure, which DFT may not use (8 atoms): 10 s on 4 vCPUs (AMD EPYC).", "The learned potential PET-OMat, screening and relaxations of candidate slabs, 3 runs (at most 112 atoms): from 39 s (1 face) to 4.8 min (15 faces) on 16 vCPUs, summing to 6.3 min.", "r²SCAN relaxation in a fixed cell, 5 runs (cell with vacuum): from 17 s (8 atoms, 144 k-points, 3 steps) to 2.6 min (32 atoms, 36 k-points, 4 steps) on 16 vCPUs, summing to 7.7 min.", "r²SCAN single point, 2 runs (8 atoms): 38 s (1,156 k-points) and 41 s (289 k-points, cell with vacuum) on 4 vCPUs (Intel Xeon).", "r²SCAN single point, 6 runs: from 25 s (8 atoms, 1,360 k-points) to 2.2 min (32 atoms, 68 k-points, cell with vacuum) on 16 vCPUs (Intel Xeon), summing to 9.2 min.", "Together these used 6.3 vCPU-hours.", "These runs were for 5 cuts of its faces together."]}}